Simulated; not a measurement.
{"formula": "HoNiBi", "space_group": "F-43m", "property": "infrared spectrum", "method": {"name": "r²SCAN, from the harmonic vibrations at Γ and the Born charges", "program": "our DFT code", "known_error": "In our tests of r²SCAN on 200 measured infrared and Raman lines of 41 crystals, half of the frequencies were within 1.6% and nine in ten within 7%, soft ones worst, but no intensity was compared with a measurement; none of those tests used our PAW files with 4f in the core."}, "notes": ["By symmetry, the optical modes are 2T2, seen in both Raman and infrared spectra.", "Only a few kinds of bond are examined in naming a mode's motion, so it may also stretch others.", "The lines are at their harmonic, transverse frequencies. Stability away from Γ wasn't calculated. Intensities are areas, averaged over directions and for a mole of the formula as it's written. A relative one has the largest as 100. Only the main shares of the kinetic energy are given.", "The values leave out spin–orbit coupling.", "The remaining notes are on the crystal's structure and ground state.", "Ho is calculated as trivalent, with its 4f electrons held in the core, so their moment and levels are left out. Its PAW file is pslibrary's, regenerated with an added f projector that was set by agreement with VASP.", "Without spin–orbit coupling, the gap in r²SCAN of a compound of Pb, Bi or Po can be far wider than the real one, as it is in PbTe and Bi₂Te₃.", "The ground state's values with spin–orbit coupling are our DFT code's without it, plus the changes that VASP finds in r²SCAN, since our DFT code can't add it with our PAW files that hold 4f electrons in the core."], "caution": "The crystal's structure or ground state is in some doubt; see the notes after the results.", "values": {"infrared_active_lines": 2, "strongest_line_cm-1": 168, "its_intensity_km_per_mol": 289, "total_intensity_km_per_mol": 306, "highest_polar_longitudinal_frequency_cm-1": 179, "lines": [{"frequency_cm-1": 134, "symmetry": "T2", "relative_intensity": 6, "raman_active": true, "kinetic_energy": "Ho 50%, Bi 48%"}, {"frequency_cm-1": 168, "symmetry": "T2", "relative_intensity": 100, "raman_active": true, "kinetic_energy": "Ni 85%", "motion": "stretches Ni–Bi"}]}, "structure": {"cell": {"a": 6.407}, "sites": [["Ho", "4a", 0, 0, 0], ["Ni", "4c", 0.25, 0.25, 0.25], ["Bi", "4b", 0.5, 0.5, 0.5]], "relaxed_in": "r²SCAN", "starting_structure": "a calculated one from the Materials Project"}, "ground_state": {"method": "r²SCAN", "program": "our DFT code", "energy_above_hull_meV_per_atom": 0, "magnetic_order_without_4f_moments": "none"}, "notes_on_the_results": {"notes": ["The Born charges, as means over directions and each element's atoms, are 2.08 for Ho, −2.14 for Ni and 0.06 for Bi. A flat surface's strongest phonon polariton, at which the permittivity is −1, lies at 178 cm⁻¹.", "The remaining notes are on the crystal's structure and ground state.", "The ground state's band edges weren't searched for again with spin–orbit coupling, so its gap with that may be too wide."]}, "run_times": {"this_property": ["Our DFT code, r²SCAN DFPT Γ-point phonons, permittivity and Born charges with their ground state (3 atoms, 7×7×7 k-mesh, 10×10×10 non-uniform k-mesh for the field's response in a reduced basis): 1.9 min on 4 vCPUs (AMD EPYC)."]}}